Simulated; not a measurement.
{"formula": "Na2LiIrCl6", "space_group": "R3", "property": "spin–orbit splittings at the band edges", "method": {"name": "r²SCAN with spin–orbit coupling", "program": "dft", "known_error": "In our tests on 11 semiconductors with no atom heavier than tellurium, r²SCAN's split-off energies were typically 5% under the measured ones (in Carrier and Wei, arXiv:cond-mat/0403409), while its gaps are usually too narrow, and its spin splittings have had only one test against measurement (Sakano et al., arXiv:1205.3005)."}, "notes": ["The bands, and so the gap, were made self-consistent with spin–orbit coupling, with no atom moved.", "Coordinates of k are in the reciprocal axes of the conventional cell.", "The remaining notes are on the crystal's structure and ground state.", "In our tests on compounds of Rh, Ir, Pd, Pt or Au with oxygen or a halogen, the gap in r²SCAN was typically 30 to 50% narrower than HSE06's, which may itself be too wide.", "With spin–orbit coupling a gap in r²SCAN is usually too narrow, so it needn't be nearer the real one than the gap without."], "caution": "Some of these results are doubtful; see the notes after them.", "structure": {"cell": {"a": 6.448, "c": 19.741}, "sites": [["Na", "3a", 0, 0, 0], ["Na", "3a", 0, 0, 0.4931], ["Li", "3a", 0, 0, 0.1703], ["Ir", "3a", 0, 0, 0.826], ["Cl", "9b", 0.0109, 0.7088, 0.897], ["Cl", "9b", 0.0157, 0.3095, 0.7576]], "relaxed_in": "r²SCAN", "starting_structure": "a calculated one from the Alexandria database"}, "values": {"r²SCAN_gap_without_the_coupling_eV": 2.64, "r²SCAN_gap_with_the_coupling_eV": 2.45, "valence_top_at": "near k = (0.11, 0.28, 1.42)", "conduction_bottom_at": "near k = (0.14, 0.31, 1)", "valence_spin_splitting_meV": 9, "conduction_spin_splitting_meV": 6}, "ground_state": {"method": "r²SCAN", "program": "dft", "energy_above_hull_meV_per_atom": 20, "magnetic_order": "none"}, "notes_on_the_results": {"notes": ["Without the coupling, the valence edge at the zone-boundary point k = (0.5, 0, 0.5) has three levels within 369 meV. With it, the second pair of levels there lies 524 meV lower than the first, and the third 783 meV lower. The closest fit to one threefold level has a split-off energy of 600 meV, with the reverse of the coupling's sign in p orbitals. That doesn't count as a value, since levels so far apart may be unrelated, and fit by chance.", "Without the coupling, the conduction edge isn't a threefold level that lies clear of the other bands, so it gets no split-off energy.", "Spins at the valence edge: the band's two branches lie 8.7 meV apart. The edge is a valley away from the k-points at which time reversal makes them meet, so it has no linear coefficient.", "Spins at the conduction edge: the band's two branches lie 5.9 meV apart. The edge lies 0.195 Å⁻¹ from the zone-boundary point k = (0, 0.5, 1), where time reversal makes them meet, and 11 meV lower than the band there. That is more than the splitting, so the edge has been moved by something else, and no linear coefficient describes it. Close to that point the band's branches part by 2αk, with α of 0.05 eV Å roughly along [1 0 0] and next to nothing across it, which doesn't count as the edge's."]}, "run_times": {"this_property": ["r²SCAN+SOC single point with band energies (10 atoms, 50 k-points, with a search for the band edges over many further k-points): 31 s on 16 vCPUs (Intel Xeon)."]}}